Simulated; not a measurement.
{"formula": "Rb2LiFeF6", "space_group": "Fm-3m", "property": "band gap and magnetic moments under pressure", "method": {"name": "r²SCAN+U (U = 2.5 eV on Fe), from cells of slightly less and more volume with the shape and atoms relaxed, at 0 K", "program": "dft", "known_error": "In our tests of r²SCAN on nine mostly stiff crystals without moments, the gap's dE/d ln V was on average 1.0 eV from the measured one and its dE/dP 7 meV per GPa, though a soft crystal's error per GPa can be many times that, and those tests say nothing of a magnet's slopes."}, "notes": ["The remaining notes are on the crystal's structure and ground state.", "In our tests on five chlorides and bromides, the gap in r²SCAN with a U was up to 1.5 eV too narrow. We have tested no fluoride, whose gap may be several eV too narrow.", "r²SCAN+U can choose the wrong magnetic order, or give one to a crystal that really has none."], "caution": "Some of these results are doubtful; see the notes after them.", "structure": {"cell": {"a": 8.202}, "sites": [["Rb", "8c", 0.25, 0.25, 0.25], ["Li", "4a", 0, 0, 0], ["Fe", "4b", 0.5, 0.5, 0.5], ["F", "24e", 0.2614, 0, 0]], "relaxed_in": "r²SCAN+U (U = 2.5 eV on Fe)", "starting_structure": "a calculated one from the Materials Cloud three-dimensional crystals database, as copied in the data set Massive Atomic Diversity"}, "values": {"gap_slope_with_pressure_meV_per_GPa": -12.0, "gap_slope_with_log_volume_eV": 0.6, "least_direct_gap_slope_with_log_volume_eV": 0.6, "log_moment_slope_with_log_volume": 0.0, "hydrostatic_bulk_modulus_GPa": 49.7}, "ground_state": {"method": "r²SCAN+U", "program": "dft", "energy_above_hull_meV_per_atom": 0, "band_gap_eV": 3.82, "magnetic_order": "antiferromagnetic"}, "notes_on_the_results": {"notes": ["With 2% less and more volume (steps of 0.02 in ln V), and the shape and atoms relaxed, in the same magnetic order, the pressure changes by +1.06 and −0.93 GPa, which is a bulk modulus of 49.7 GPa.", "The r²SCAN+U gap changes by −12 meV when squeezed and by +12 meV when stretched, so dE/d ln V is 0.60 eV and dE/dP is −12.0 meV per GPa.", "The gap stays direct, so the least direct gap has nearly the same slope.", "The integral of the spin density's size, which is 0.50 μB per atom, changes by −0.01% when squeezed and by +0.01% when stretched, so d ln m/d ln V is 0.00.", "A slope of under 1 eV in the volume is within the method's error, so even its sign is unsure."]}, "run_times": {"this_property": ["r²SCAN+U relaxation in a fixed cell, 5 runs (20 atoms, 150 k-points, spin-polarised): from 13 s (1 step) to 16 s (3 steps) on 16 vCPUs (AMD EPYC), summing to 75 s.", "r²SCAN+U single point with band energies, 3 runs (20 atoms, 150 k-points, bands at 16 k-points, spin-polarised): 11 to 12 s each on 16 vCPUs (AMD EPYC), summing to 35 s.", "Together these used 29 vCPU-minutes."]}}